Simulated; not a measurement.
{"formula": "Ba2ZrO4", "space_group": "I4/mmm", "property": "spin–orbit splittings at the band edges", "method": {"name": "r²SCAN with spin–orbit coupling", "program": "dft", "known_error": "In our tests on 11 semiconductors with no atom heavier than tellurium, r²SCAN's split-off energies were typically 5% under the measured ones (in Carrier and Wei, arXiv:cond-mat/0403409), while its gaps are usually too narrow, and its spin splittings have had only one test against measurement (Sakano et al., arXiv:1205.3005)."}, "notes": ["The bands, and so the gap, were made self-consistent with spin–orbit coupling, with no atom moved.", "The crystal has an inversion, which with time reversal keeps every level twofold, so no band's spins are split.", "Coordinates of k are in the reciprocal axes of the conventional cell.", "The remaining notes are on the crystal's structure and ground state.", "The gap in r²SCAN is typically 20 to 30% too narrow, by our tests."], "values": {"r²SCAN_gap_without_the_coupling_eV": 3.62, "r²SCAN_gap_with_the_coupling_eV": 3.61, "valence_top_at": "near k = (0.28, 0, 0.01)", "conduction_bottom_at": "Γ", "valence_spin_splitting_meV": 0, "valence_spin_splitting_coefficient_α_eV_Å": 0, "conduction_spin_splitting_meV": 0, "conduction_spin_splitting_coefficient_α_eV_Å": 0}, "structure": {"cell": {"a": 4.196, "c": 13.475}, "sites": [["Ba", "4e", 0, 0, 0.3526], ["Zr", "2a", 0, 0, 0], ["O", "4c", 0, 0.5, 0], ["O", "4e", 0, 0, 0.1572]], "relaxed_in": "r²SCAN", "starting_structure": "a calculated one from the Materials Project"}, "ground_state": {"method": "r²SCAN", "program": "dft", "energy_above_hull_meV_per_atom": 0, "magnetic_order": "none"}, "notes_on_the_results": {"notes": ["Without the coupling, neither edge is a threefold level that lies clear of the other bands, so no split-off energy is given."]}, "run_times": {"this_property": ["r²SCAN+SOC single point with band energies (7 atoms, 72 k-points, with a search for the band edges): 20 s on 16 vCPUs (AMD EPYC)."]}}